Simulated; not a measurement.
{"formula": "Y8SeS3", "space_group": "R-3m", "property": "plasma frequency and Fermi velocity", "method": {"name": "r²SCAN+rVV10", "program": "The DFT code and BoltzTraP2 26.3.1", "known_error": "In our tests on 28 metals, its plasma frequencies missed the measured ones by 13% in the median and were mostly too high, most of all in the magnets Fe and FeSn, at 1.7 and 2.6 times the measured."}, "notes": ["BoltzTraP2 interpolated the bands from 85 irreducible k-points. The sums over the Fermi surface are at 300 K, without spin–orbit coupling. The plasma frequency is Drude's, unscreened. All electrons are taken to have one mean free path λ, which isn't calculated. Correlations that make electrons heavier are left out.", "These are the figures of the magnetic order that is given, and can change much with that order."], "caution": "The crystal's structure or ground state is in some doubt; see the notes after the results.", "values": {"plasma_frequency_eV": 2.22, "rms_fermi_velocity_1e5_m_per_s": 3.01, "resistivity_times_mean_free_path_1e-16_ohm_m2": 33.8, "lowest_plasma_frequency_eV": 2.21, "highest_plasma_frequency_eV": 2.22, "resistivity_times_mean_free_path_along_best_axis_1e-16_ohm_m2": 31.9, "resistivity_times_mean_free_path_along_worst_axis_1e-16_ohm_m2": 38.3}, "structure": {"cell": {"a": 7.614, "c": 18.85}, "sites": [["Y", "6c", 0, 0, 0.2474], ["Y", "18h", 0.1621, 0.8379, 0.579], ["Se", "3a", 0, 0, 0], ["S", "9e", 0.5, 0, 0]], "relaxed_in": "r²SCAN+rVV10", "starting_structure": "a calculated one from the Alexandria database"}, "ground_state": {"method": "r²SCAN+rVV10", "program": "dft", "energy_above_hull_meV_per_atom": 51, "magnetic_order": "antiferromagnetic"}, "notes_on_the_results": {"notes": ["The plasma frequency is 2.21 eV in the ab plane and 2.22 along c, with a root mean square of 2.22. On their own k-mesh, these sums have 0.54 states per eV and atom at the Fermi level.", "The resistivity times λ is 31.9 × 10⁻¹⁶ Ω m² in the ab plane and 38.3 along c, with a harmonic mean of 33.8.", "The remaining notes are on the crystal's structure and ground state.", "Only some starts reach its moments, and DFT often gives such a metal moments that the real one lacks, so this one's may not be real."]}, "run_times": {"this_property": ["r²SCAN+rVV10 single point with band energies, 3 runs (12 atoms, 7×7×7 k-mesh, spin-polarised): from 44 s (bands at 32 k-points) to 82 s (bands at 320 k-points) on 16 vCPUs (AMD EPYC), summing to 3.0 min.", "BoltzTraP2, band interpolation and Boltzmann transport, 2 runs (12 atoms, 12 bands): 4 s (32 irreducible k-points) and 4 s (85 irreducible k-points) on 4 vCPUs (AMD EPYC).", "Together these used 48 vCPU-minutes."]}}